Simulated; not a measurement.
{"formula": "SnO", "space_group": "P4/nmm", "property": "a dopant's or impurity's charge states, levels and formation energy", "of": {"defect": "interstitial Ag"}, "series": ["Guests between the atoms in SnO (P4/nmm)", "Ag between the atoms in different crystals"], "results": {"r²SCAN+rVV10": {"method": {"name": "r²SCAN+rVV10 supercell at one k-point, searched from several starting structures in PBEsol, corrected for its size, and set against HSE06's band edges, with the energies of the states that are stable or nearly so from a larger supercell of 100 atoms at four k-points", "program": "VASP 6.6.1 for the supercells and the alignment of the band edges, and our DFT code for the host's permittivities, gap in HSE06 and competing phases, with our own scripts for the search, the relaxations and the size correction", "known_error": "As it's run here, against 10 measured levels of interstitials (all in Si or Ge), this method was 0.08 eV off on average, or 7% of the gap (18% at worst), where guessing mid-gap is 27% off. Any that it didn't find in the gap (2) count as at its edge. That passed our mark. As it's run here, against 33 measured levels of 4d and 5d metals on a site (21 in Si or Ge), this method was 0.18 eV off on average, or 14% of the gap (35% at worst), and mostly too high, where guessing mid-gap is 26% off. Any that it didn't find in the gap (5) count as at its edge. That passed our mark. For impurities of all sorts it missed our pass mark in Ge, since it lacked over a fifth of the levels and it often mistook the change from one guest to another: 29 levels were 24% of the gap off on average, and mostly too high. The tests of the method as it's run here weren't blind: the calculation, and our rules for which values count, were refined after results on those cases had been seen, though nothing was fitted to them. Formation energies were checked only for 8 interstitial 3d metals in Si, and were 0.43 eV (16%) from measured ones on average, and mostly too low.", "formation_energies": "They are VASP's, all lowered by 0.08 eV, which is our DFT code's difference from it on single points at a charge of +1, each with its own elements. That is because VASP's PAW files here are lighter."}, "values": {"host_band_gap_in_HSE06_eV": 0.27, "stable_charges": [1, 0], "transition_levels": [{"charges": "+1/0", "rests_on": "a hydrogen-like model with r²SCAN's band mass", "above_valence_band_eV": 0.26, "below_conduction_band_eV": 0.01, "kind": "shallow donor"}], "formation_energy_with_fermi_level_at_valence_band_top_eV": {"+1": 2.1, "0": 2.36}, "formation_energy_with_fermi_level_in_mid_gap_eV": 2.23, "growth_for_these_energies": {"favours_the_defect": "most", "chemical_potentials_from_elements_at_0_K_eV": {"Ag": 0.0}, "in_equilibrium_with": ["elemental Ag"]}}, "bader_charges": {"method": "Bader's partition of r²SCAN+rVV10's density in our DFT code, on VASP's structures and spins, in units of e. They are usually much smaller than formal charges.", "by_the_cell's_charge": {"+1": {"guest": -0.18, "nearest_neighbours": [{"element": "Sn", "count": 4, "mean_charge": 1.53, "in_the_perfect_crystal": 1.33}, {"element": "O", "count": 2, "mean_charge": -1.33, "in_the_perfect_crystal": -1.33}]}}}, "second_code": {"method": "Our DFT code repeated the stable states in r²SCAN+rVV10 as single points on VASP's structures and spins, with its own PAW files and its own energies of the elements. It then searched each for a lower electronic state, with the spin free and the atoms held. The structures, the band edges, any change in a larger supercell and any hydrogen-like estimate are taken from the first calculation, so those aren't checked.", "formation_energy_from_the_elements_in_mid_gap": {"VASP_eV": 2.32, "dft_eV": 2.23, "difference_as_percent": -3.5}, "search_by_charge": {"+1": "It found no state more than 0.05 eV lower."}}}, "HSE06": {"method": {"name": "HSE06 supercell at one k-point, with the atoms relaxed from where r²SCAN+rVV10 left them after a search in PBEsol, and corrected for its size, with r²SCAN+rVV10's changes of energy in a larger supercell of 100 atoms at four k-points", "program": "Our DFT code, after the semilocal runs in VASP 6.6.1, with our own scripts for the search, the relaxations and the size correction", "known_error": "As it's run here, against 9 measured levels of interstitials (all in Si or Ge), this method was 0.13 eV off on average, or 12% of the gap (28% at worst), where guessing mid-gap is 26% off. Any that it didn't find in the gap (2) count as at its edge. That missed our pass mark, since it lacked over a fifth of the levels. It gave no value for 1 more. As it's run here, against 33 measured levels of 4d and 5d metals on a site (21 in Si or Ge), this method was 0.12 eV off on average, or 10% of the gap (32% at worst), and mostly too high, where guessing mid-gap is 26% off. Any that it didn't find in the gap (6) count as at its edge. That passed our mark. For impurities of all sorts it missed our pass mark in Ge, since it lacked over a fifth of the levels and it often mistook the change from one guest to another: 30 levels were 24% of the gap off on average, and mostly too high. The tests of the method as it's run here weren't blind: the calculation, and our rules for which values count, were refined after results on those cases had been seen, though nothing was fitted to them."}, "values": {"host_band_gap_eV": 0.33, "stable_charges": [1, 0], "transition_levels": [{"charges": "+1/0", "rests_on": "a hydrogen-like model with r²SCAN's band mass", "above_valence_band_eV": 0.32, "below_conduction_band_eV": 0.01, "kind": "shallow donor"}]}}, "DD-RSH-CAM": {"method": {"name": "DD-RSH-CAM supercell at one k-point, with the atoms relaxed from where r²SCAN+rVV10 left them after a search in PBEsol, and corrected for its size, with r²SCAN+rVV10's changes of energy in a larger supercell of 100 atoms at four k-points", "program": "Our DFT code, after the semilocal runs in VASP 6.6.1, with our own scripts for the search, the relaxations and the size correction", "known_error": "As it's run here, against 9 measured levels of interstitials (all in Si or Ge), this method was 0.23 eV off on average, or 20% of the gap (54% at worst), and mostly too high, where guessing mid-gap is 26% off. Any that it didn't find in the gap (2) count as at its edge. That missed our pass mark, since it lacked over a fifth of the levels. It gave no value for 1 more. As it's run here, against 31 measured levels of 4d and 5d metals on a site (21 in Si or Ge), this method was 0.17 eV off on average, or 13% of the gap (32% at worst), and mostly too high, where guessing mid-gap is 25% off. Any that it didn't find in the gap (6) count as at its edge. That passed our mark. It gave no value for 2 more. For impurities of all sorts it missed our pass mark in Ge, since it lacked over a fifth of the levels and it often mistook the change from one guest to another: 30 levels were 23% of the gap off on average, and mostly too high. The tests of the method as it's run here weren't blind: the calculation, and our rules for which values count, were refined after results on those cases had been seen, though nothing was fitted to them."}, "values": {"host_band_gap_eV": 0.56, "stable_charges": [1, 0], "transition_levels": [{"charges": "+1/0", "rests_on": "a hydrogen-like model with r²SCAN's band mass", "above_valence_band_eV": 0.55, "below_conduction_band_eV": 0.01, "kind": "shallow donor"}]}}}, "agreement": "The functionals r²SCAN+rVV10, HSE06 and DD-RSH-CAM agree that this defect can turn positive (a donor level), and that it is stable at a charge of +1 and 0. A level counts here however deep it is, and needn't dope the crystal. The one level that can be compared is (+1/0): r²SCAN+rVV10, HSE06 and DD-RSH-CAM make it shallow by the same hydrogen-like model, and differ by 2% of the gap. These results aren't independent: the hybrids start from r²SCAN+rVV10's structures and spins, or from each other's, and try no other charge, and r²SCAN+rVV10 takes HSE06's band edges.", "formation_energy_from_the_elements_in_mid_gap": {"about": "The guest comes from its element at 0 K, and any atom that it replaces returns to its own, so no compound limits their chemical potentials. The Fermi level is in the middle of HSE06's gap, and each method has its own lowest charge there. The elements have r²SCAN's structures and magnetic orders in each method, but for weak moments and moves worth under 0.05 eV, and any change that r²SCAN found in a larger supercell is added in each. Unless it's noted otherwise, the r²SCAN and rev-vdW-DF2 values are VASP's, shifted by our DFT code's difference from it on single points in r²SCAN. The HSE06 value comes from the same code and supercells as its levels, with no dispersion forces. The rev-vdW-DF2 value comes from single points in VASP on r²SCAN's structures and spins, at each charge within 0.5 eV of the lowest in r²SCAN. HSE06's and rev-vdW-DF2's formation energies haven't been checked against measurements.", "r²SCAN+rVV10": {"program": "VASP, shifted towards our DFT code", "charge": 1, "energy_eV": 2.23}, "HSE06": {"program": "our DFT code", "charge": 1, "energy_eV": 2.32, "by_charge_with_fermi_level_at_valence_band_top_eV": {"+1": 2.16}}, "rev-vdW-DF2": {"program": "VASP, shifted towards our DFT code", "charge": 1, "energy_eV": 2.56}, "agreement": {"on_the_sign": "they agree", "spread_eV": 0.33, "spread_as_percent_of_the_mean_size": 14}}, "explaining_quantities": {"about": "These are for the first supercell, and the charges that came out stable, except those whose energy is only an estimate. Each functional relaxes from the last one's structure, and stops once it's predicted to gain under 8 meV more (16 in r²SCAN, after its first step), so distances may be a few hundredths of an Å off its own minimum, or still the last one's. One k-point can split bonds that should be equal, by as much as 6% for a soft centre in a narrow gap, and so a splitting of that size doesn't show a real distortion. A guest's move off its site may be false too. Orbitals are Kohn–Sham ones at the supercell's one k-point, which misses the band edges, and count from that functional's own valence-band top with no correction for the cell's charge, so they aren't transition levels. The nearest atoms needn't all be bonded.", "host_band_edges_on_r²SCAN+rVV10's_structure_with_the_mean_potentials_aligned": {"r²SCAN+rVV10": {"valence_band_top_eV": 0.0, "conduction_band_bottom_eV": 0.03}, "HSE06": {"valence_band_top_eV": -0.16, "conduction_band_bottom_eV": 0.11}}, "host_static_permittivity_in_r²SCAN_principal_values": [12.6, 22.2, 22.2], "r²SCAN+rVV10": {"moments_and_shares": "within VASP's atomic spheres", "by_charge": {"+1": {"no_atom_moved_in_this_functional": true, "nearest_atoms_Å": {"Sn": [2.55, 2.56, 2.56, 2.57], "O": [2.81, 2.83]}, "largest_move_of_a_host_atom_Å": 0.46, "the_cell's_moment_μB": 0, "highest_filled_orbital": {"eV": -0.3, "percent_on_the_guest": 3}, "lowest_empty_orbital": {"eV": 1.08, "percent_on_the_guest": 6}}}}, "HSE06": {"moments_and_shares": "Hirshfeld's and Voronoi's, in our DFT code", "by_charge": {"+1": {"nearest_atoms_Å": {"Sn": [2.55, 2.56, 2.57, 2.58], "O": [2.82, 2.84]}, "largest_move_of_a_host_atom_Å": 0.45, "the_cell's_moment_μB": 0, "highest_filled_orbital": {"eV": -0.35, "percent_on_the_guest": 2}, "lowest_empty_orbital": {"eV": 1.5, "percent_on_the_guest": 3}}}}, "DD-RSH-CAM": {"moments_and_shares": "Hirshfeld's and Voronoi's, in our DFT code", "by_charge": {"+1": {"nearest_atoms_Å": {"Sn": [2.57, 2.58, 2.58, 2.59], "O": [2.79, 2.81]}, "largest_move_of_a_host_atom_Å": 0.44, "the_cell's_moment_μB": 0, "highest_filled_orbital": {"eV": -0.34, "percent_on_the_guest": 2}, "lowest_empty_orbital": {"eV": 1.73, "percent_on_the_guest": 3}}}}}, "structure": {"host": {"relaxed_in": "r²SCAN+rVV10", "relaxed_by": "our DFT code", "origin_choice": 2, "cell": {"a": 3.795, "c": 4.767}, "sites": [["Sn", "2c", 0.25, 0.25, 0.2403], ["O", "2a", 0.75, 0.25, 0]], "starting_structure": "a measured one from the Crystallography Open Database"}, "defect_in_r²SCAN+rVV10": {"supercell_vectors_Å": [[7.589, -3.795, 4.767], [3.795, 7.589, -4.767], [-3.795, 7.589, 4.767]], "the_16_nearest_atoms_from_the_guest_by_charge_Å": {"+1": [["Sn", -1.92, 0.03, -1.68], ["Sn", 0.01, 1.94, 1.66], ["Sn", 0.01, -1.97, 1.64], ["Sn", 2.01, 0.01, -1.6], ["O", 0.04, 0.03, -2.81], ["O", 0.01, -0.01, 2.83], ["O", 1.96, -1.9, -2.57], ["O", -1.89, -1.9, -2.63], ["O", 1.94, -1.91, 2.59], ["O", 1.95, 1.93, 2.6], ["O", 1.99, 1.91, -2.6], ["O", -1.91, 1.94, 2.64], ["O", -1.88, -2.0, 2.64], ["O", -1.92, 1.94, -2.66], ["Sn", 0.07, -1.95, -3.76], ["Sn", 1.88, 3.62, -1.15]]}}}, "notes": {"on all the methods": ["Charges from +3 to −1 were calculated, in a supercell of 48 atoms whose images lie 9.7 Å apart. There, at one mean-value k-point, away from Γ, VASP relaxed 23 defect structures with PBEsol, and then, with r²SCAN+rVV10, the best at each charge that the defect held. A relaxation stops, often at its first step in the second functional, once it is predicted to gain under 4 meV more in the first or 8 meV in the second (16 after its first step), and that gain is counted. One that runs out of steps may have up to 50 meV left. The size correction (after Kumagai and Oba) uses a static permittivity of 13 to 22 by axis. That permittivity may not be converged. Of the structures in PBEsol, 12 began from random places, at a charge of +1. Where PBEsol left other forms near the best there, the lowest few were relaxed in r²SCAN+rVV10 too. Last, one in PBEsol began from the best structure of a nearby charge. That stage found no clearly lower state that is counted.", "Only its likeliest places and some random ones were calculated, so a lower one may have been missed.", "A guest that takes a host atom's site, and leaves that atom between the others, can count as this defect too, but the search often misses such forms. The values aren't compared with those of the two as separate defects, which may cost less.", "With so narrow a gap in r²SCAN the bands are far from parabolic, so the band mass is rough, and so is a shallow level's depth.", "Only the nearest neighbours are listed, so longer bonds may be left out.", "Every value leaves out spin–orbit coupling.", "The host was relaxed with its symmetry kept. On a coarser k-mesh that both codes took, VASP's gap with the supercell's PAW files differs from our DFT code's in HSE06 by +0.017 eV (+6.2%), and in DD-RSH-CAM by +0.030 eV (+8.4%).", "DD-RSH-CAM's share of exact exchange comes from the electronic permittivity in r²SCAN, and wasn't made self-consistent. Fitted to the screening in the random-phase approximation on r²SCAN's bands, its inverse range is 1.30 Å⁻¹.", "The search can still miss a lower structure. In 91 settled defects of a random sample, twelve further random starting structures at each charge that they held lowered the least energy at some Fermi level by over 0.1 eV in 11, in r²SCAN's first supercell. The median of those falls was 0.4 eV (17% of the gap), and the largest 1.9 eV. Counting unstable charges too, 27 of 424 states fell by over 0.1 eV. This record's values include no such further random structures.", "To scale any error here, 0.1 eV is 37% of this crystal's gap in HSE06. The tests and other runs of ours that the methods' notes cite mostly used earlier builds of the programs."], "on r²SCAN+rVV10": ["Aligned by the mean electrostatic potential, HSE06's valence-band top lies 0.16 eV below r²SCAN+rVV10's, and its conduction-band bottom 0.08 eV above r²SCAN+rVV10's, whose gap is 0.03 eV with the supercell's settings. Since its bands meet or nearly do, r²SCAN+rVV10's edges needn't be the same states as HSE06's, so whatever rests on them is rough. Unless it is said below, a deep level stays put while those edges move, so its depth changes by that edge's shift.", "With r²SCAN+rVV10, VASP also relaxed the states that are stable or nearly so in a larger supercell, of 100 atoms whose images lie 12.3 Å apart, and corrected them likewise. That changed their energies by +0.01 eV at +1. In that cell they and the perfect crystal were last relaxed with four k-points in place of one, which by itself changed their energies by up to 0.01 eV. The results include those changes, while the structures are the first cell's. Any other charge takes the change of the nearest one that was repeated. Counting from the valence-band top, the first cell alone gave (+1/0) shallow, about 0.011 eV from the conduction-band bottom by a hydrogen-like model.", "The level (+1/0) is shallow: no deeper state of its electron was found by a search that began in PBEsol, and a hydrogen-like model with a calculated band mass of 0.28 free-electron masses binds it by roughly 0.011 eV.", "At a charge of +1, it has 4 Sn at 2.56 Å and 2 O at 2.82 Å.", "Where Ag has a partly filled d or f shell, its levels are less sure, since r²SCAN misplaces such a shell.", "With the Fermi level at the valence-band top, the formation energy is 4.05 eV at a charge of −1. By these runs that charge is never stable, and in a larger cell the defect may not keep it.", "The chemical potentials rest on energies at 0 K in r²SCAN+rVV10, by our DFT code, of the elements, the host and any competing phases, each relaxed within its symmetry and searched for lower magnetic states in small cells. Those phases were picked from lists of known and predicted crystals by earlier calculations and learned potentials' estimates, so one may have been missed. Unmeasured cells that seem to be only the host with a little of the guest weren't counted."], "on HSE06": ["Our DFT code then relaxed the perfect cell and three of the defect's structures in HSE06, on the same lattice but without dispersion forces. The perfect cell's atoms moved by up to 0.02 Å, which gained 0.05 eV, and the defect's structures were given the same moves beforehand. The valence-band top and the gap of 0.33 eV are HSE06's by our DFT code for the crystal's own cell, whose atoms were relaxed likewise, but on a k-mesh and with its symmetry kept. That widened the gap by 0.06 eV.", "At each structure's end our DFT code searched for a lower electronic state, with the net spin free. The atoms were held in that search, so it can miss a state that is lower only once they have moved. For the states that count it found none more than 0.03 eV lower.", "With r²SCAN+rVV10, VASP also relaxed the states that are stable or nearly so in a larger supercell, of 100 atoms whose images lie 12.3 Å apart, and corrected them likewise. That changed their energies by +0.01 eV at +1. In that cell they and the perfect crystal were last relaxed with four k-points in place of one, which by itself changed their energies by up to 0.01 eV. HSE06 wasn't run in that cell, and its energies at those charges are given the same changes. Any other charge takes the change of the nearest one that was repeated.", "As the Fermi level rises through the gap, the defect's charge goes from +1 to 0. (+1/0) is shallow: no deeper state of its electron was found, and a hydrogen-like model with a calculated band mass of 0.28 free-electron masses binds it by roughly 0.011 eV. No negative state was found to be stable in the gap.", "Counting from the valence-band top, the study from r²SCAN+rVV10's energies, in HSE06's gap of 0.27 eV on r²SCAN's structure, has (+1/0) shallow, about 0.011 eV from the conduction-band bottom by a hydrogen-like model.", "At a charge of +1, it has 4 Sn at 2.55 to 2.58 Å and 2 O at 2.83 Å.", "In HSE06 some of the charge is in a band at a charge of 0, so that state is left out.", "The defect's own relaxation in HSE06 gained 0.01 eV at +1 and 0.26 eV at −1.", "Where Ag has a partly filled d or f shell, its levels are less sure, since its starting structures and spins come from semilocal functionals, and a hybrid too can misplace such a shell.", "These further numbers aren't settled. A state at a charge of 0 isn't counted, since some of the charge is in a band. If it is counted, then by HSE06's own states, at +1, 0 and −1, (+1/0) lies 0.87 eV inside the conduction band. The energy of so spread an electron depends on the cell. At its one k-point, the perfect crystal's lowest empty level lies 1.14 eV above the conduction-band bottom, and the electron gains up to 0.16 eV by exchange with itself.", "A shallow level's depth isn't the hybrid's own, since the model takes the mass and permittivity that the study in r²SCAN used."], "on DD-RSH-CAM": ["Our DFT code then relaxed the perfect cell and three of the defect's structures in DD-RSH-CAM, on the same lattice but without dispersion forces. The perfect cell's atoms moved by up to 0.03 Å, which gained 0.26 eV, and the defect's structures were given the same moves beforehand. The valence-band top and the gap of 0.56 eV are DD-RSH-CAM's by our DFT code for the crystal's own cell, whose atoms were relaxed likewise, but on a k-mesh and with its symmetry kept. That widened the gap by 0.20 eV. DD-RSH-CAM's share of exact exchange falls from 100% at short range to 13% at long range, which is the inverse of the crystal's electronic permittivity, and is half way between at 0.4 Å.", "At each structure's end our DFT code searched for a lower electronic state, with the net spin free. The atoms were held in that search, so it can miss a state that is lower only once they have moved. For the states that count it found none more than 0.03 eV lower.", "With r²SCAN+rVV10, VASP also relaxed the states that are stable or nearly so in a larger supercell, of 100 atoms whose images lie 12.3 Å apart, and corrected them likewise. That changed their energies by +0.01 eV at +1. In that cell they and the perfect crystal were last relaxed with four k-points in place of one, which by itself changed their energies by up to 0.01 eV. DD-RSH-CAM wasn't run in that cell, and its energies at those charges are given the same changes. Any other charge takes the change of the nearest one that was repeated.", "As the Fermi level rises through the gap, the defect's charge goes from +1 to 0. (+1/0) is shallow: no deeper state of its electron was found, and a hydrogen-like model with a calculated band mass of 0.28 free-electron masses binds it by roughly 0.011 eV. No negative state was found to be stable in the gap.", "Counting from the valence-band top, the study from r²SCAN+rVV10's energies, in HSE06's gap of 0.3 eV, has (+1/0) shallow, about 0.011 eV from the conduction-band bottom by a hydrogen-like model.", "At a charge of +1, it has 4 Sn at 2.58 Å and 2 O at 2.80 Å.", "In DD-RSH-CAM some of the charge is in a band at a charge of 0, so that state is left out.", "The defect's own relaxation in DD-RSH-CAM gained 0.02 eV at +1 and 0.05 eV at −1.", "Where Ag has a partly filled d or f shell, its levels are less sure, since its starting structures and spins come from semilocal functionals, and a hybrid too can misplace such a shell.", "These further numbers aren't settled. A state at a charge of 0 isn't counted, since some of the charge is in a band. If it is counted, then by DD-RSH-CAM's own states, at +1, 0 and −1, (+1/0) lies 0.77 eV inside the conduction band. The energy of so spread an electron depends on the cell. At its one k-point, the perfect crystal's lowest empty level lies 1.17 eV above the conduction-band bottom, and the electron gains up to 0.26 eV by exchange with itself.", "A shallow level's depth isn't the hybrid's own, since the model takes the mass and permittivity that the study in r²SCAN used. In our tests on oxides of Zn, Cd or main-group metals, DD-RSH-CAM's gap was usually wider than the measured one, in nine of them by 0.7 eV on average. So this gap may be too wide, and levels may lie nearer one edge or both than is given."]}, "run_times": ["HSE06 single point, with a search for lower states, in our DFT code (48 atoms): 163 s on 8 vCPUs (AMD EPYC).", "HSE06 relaxation, with a search for lower states, in our DFT code, 5 runs (48 to 49 atoms): 127 to 1,135 s each on 8 vCPUs (AMD EPYC, Intel Xeon).", "HSE06 band edges of the host in our DFT code (4 atoms): 5 s on 16 vCPUs (AMD EPYC).", "HSE06 relaxation of the host's own cell in our DFT code (4 atoms): 30 s on 8 vCPUs (Intel Xeon).", "HSE06 band edges of the host in our DFT code (4 atoms): 15 s on 8 vCPUs (AMD EPYC).", "DD-RSH-CAM single point, with a search for lower states, in our DFT code (48 atoms): 249 s on 8 vCPUs (AMD EPYC).", "DD-RSH-CAM relaxation, with a search for lower states, in our DFT code, 4 runs (48 to 49 atoms): 233 to 1,359 s each on 8 vCPUs (AMD EPYC, Intel Xeon).", "DD-RSH-CAM band edges of the host in our DFT code (4 atoms): 12 s on 16 vCPUs (AMD EPYC).", "DD-RSH-CAM relaxation of the host's own cell in our DFT code (4 atoms): 20 s on 8 vCPUs (AMD EPYC).", "DD-RSH-CAM band edges of the host in our DFT code (4 atoms): 45 s on 8 vCPUs (Intel Xeon).", "HSE06 single point of a reference in our DFT code (1 atoms): 16 s on 8 vCPUs (AMD EPYC).", "r²SCAN+rVV10 single point, with a search for lower states, in our DFT code, 2 runs (48 to 49 atoms): 29 to 36 s each on 8 vCPUs (AMD EPYC, Intel Xeon).", "r²SCAN+rVV10 single point of a reference in our DFT code (1 atoms): 19 s on 8 vCPUs (AMD EPYC)."]}